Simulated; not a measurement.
{"formula": "C6H6NNaO3S", "space_group": "P2_1/c", "property": "point defect", "of": {"defect": "O vacancy", "site": ["O", "4e", 0.1391, 0.7015, 0.043]}, "method": {"name": "HSE06 supercell at one k-point, with the atoms held where r²SCAN+rVV10 left them after a search in PBEsol, and corrected for its size", "program": "VASP 6.6.1, with our DFT code for the band gap and the permittivities, and pydefect 0.10.1 for the correction", "known_error": "Seven anion vacancies' levels were 0.5 eV from measured ones on average."}, "notes": ["Charges from +2 to −2 were calculated, in a supercell of 144 atoms whose images lie 9.8 Å apart. There, at one mean-value k-point, away from Γ, VASP relaxed nine defect structures with PBEsol, and then, with r²SCAN+rVV10, the best at each charge that the defect held. A relaxation stops, often at its first step in the second functional, once it is predicted to gain under 4 meV more in the first or 8 meV in the second, and that gain is counted. One that runs out of steps may have up to 50 meV left. The size correction (after Kumagai and Oba) uses a static permittivity of 3.8 to 4.6 by axis. Of three sites it is on the one that is lowest at a charge of 0, by 0.07 and 0.24 eV in PBEsol. Its other charges were started only there, and on another site its levels may differ.", "VASP then ran HSE06 on one of the defect's structures and on the perfect cell, with the atoms held. Those are the states that were stable in r²SCAN or might become so, and the hybrid hasn't tested any other charge. The valence-band top is the perfect cell's highest level, moved by r²SCAN's step from its k-point to the true top, and the gap of 4.1 eV is HSE06's by our DFT code.", "The remaining notes are on the crystal's structure and ground state.", "The gap in r²SCAN+rVV10 is typically 20 to 30% too narrow, by our tests."], "caution": "Some of these results are doubtful; see the notes after them.", "structure": {"cell": {"a": 13.812, "b": 4.894, "c": 11.263, "beta": 98.41}, "sites": [["Na", "4e", 0.054, 0.0163, 0.134], ["C", "4e", 0.2431, 0.4999, 0.8924], ["C", "4e", 0.2557, 0.1759, 0.2969], ["C", "4e", 0.3188, 0.6688, 0.9445], ["C", "4e", 0.3456, 0.1692, 0.2533], ["C", "4e", 0.4081, 0.6682, 0.9017], ["C", "4e", 0.4204, 0.5002, 0.8051], ["O", "4e", 0.0653, 0.6667, 0.8329], ["O", "4e", 0.0888, 0.242, 0.4555], ["O", "4e", 0.1391, 0.7015, 0.043], ["N", "4e", 0.1799, 0.1629, 0.7434], ["H", "4e", 0.1373, 0.0795, 0.7999], ["H", "4e", 0.1965, 0.0245, 0.6826], ["H", "4e", 0.3061, 0.6973, 0.5174], ["H", "4e", 0.3556, 0.1982, 0.6787], ["H", "4e", 0.4673, 0.7027, 0.443], ["H", "4e", 0.4896, 0.4985, 0.7703], ["S", "4e", 0.1257, 0.5327, 0.9353]], "relaxed_in": "r²SCAN+rVV10", "starting_structure": "a measured one from the Crystallography Open Database"}, "values": {"host_band_gap_eV": 4.13, "stable_charges": [0], "transition_levels": []}, "ground_state": {"method": "r²SCAN+rVV10", "program": "our DFT code", "energy_above_hull_meV_per_atom": 165, "magnetic_order": "none"}, "notes_on_the_results": {"notes": ["The defect is neutral at every Fermi level, with no level found in the gap. No positive state was found to be stable in the gap. No negative state was found to be stable in the gap.", "Counting from the valence-band top, the study from r²SCAN+rVV10's energies, in the same gap, has no level in the gap.", "At a charge of 0, its nearest S (at first 1.46 Å away) moves about 0.15 Å inwards.", "At a charge of 0, HSE06 leaves a force of 1.4 eV/Å, net of any in the perfect cell, on an atom, so that state might gain up to some tenths of an eV by relaxing.", "HSE06 often makes so wide a gap too narrow, by a few tenths of an eV or, in the widest, by over 2 eV, so levels may lie further from one edge or both than is given, and one just inside the true gap may be missed.", "The remaining notes are on the crystal's structure and ground state.", "Its volume ends 5% smaller than in the measured structure from which it began. The calculation leaves out thermal and zero-point expansion."]}, "run_times": {"this_property": ["Our DFT code, r²SCAN single point, 2 runs (72 atoms): 10 s (12 k-points) and 28 s (60 k-points) on 16 vCPUs (AMD EPYC).", "Our DFT code, r²SCAN single point with band energies, 3 runs (72 atoms): from 16 s (30 k-points, bands at 4 k-points) to 30 s (12 k-points, bands at 36 k-points) on 16 vCPUs (AMD EPYC), summing to 76 s.", "Our DFT code, HSE06 single point with band energies (72 atoms, 8 k-points, bands at 5 k-points): 3.6 min on 32 vCPUs (AMD EPYC).", "Our DFT code, r²SCAN DFPT Γ-point phonons, permittivity and Born charges with their ground state (72 atoms, 12 k-points, further k-points of its own for the field's response): 4.0 min on 16 vCPUs (AMD EPYC).", "pydefect, finite-size charge corrections, 6 runs: 3 to 4 s each on 4 vCPUs (AMD EPYC), summing to 20 s.", "Its runs, timed or not, include those on the perfect crystal, and the semilocal search for the defect's structures."]}}